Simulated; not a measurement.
{"formula": "ZnSiAs2", "space_group": "I-42d", "property": "large polarons", "method": {"name": "r²SCAN, by Fröhlich's model and Feynman's solution of it, from the band masses, the Born charges and the vibrations at Γ", "program": "dft", "known_error": "In our tests on six simple semiconductors and halides, the electrons' coupling lay within 20% of the value that follows from measurements in five (listed by Devreese, arXiv:cond-mat/0004497) and was half of it in CuCl (whose measured phonon we took from memory), and holes, edges of d or f bands and compounds of Pb, Bi or Po weren't tested."}, "notes": ["Spin–orbit coupling is left out. Where an edge is made of the levels of As, other than s levels, it can change that carrier's mass severalfold, and the other values change with the mass.", "Masses are in electron masses, at the polar phonons' energy from each band edge, and α is the Fröhlich coupling. The model leaves out short-range forces, which can trap a carrier whatever its α.", "Here k is in the reciprocal vectors of the cell that is given.", "The remaining notes are on the crystal's structure and ground state.", "The gap in r²SCAN is typically 20 to 30% too narrow, by our tests."], "caution": "Some of these results are doubtful; see the notes after them.", "values": {"electron_frohlich_coupling": null, "electron_polaron_binding_meV": null, "electron_polaron_mass_m_e": null, "hole_frohlich_coupling": 0.12, "hole_polaron_binding_meV": 4.4, "hole_polaron_mass_m_e": 0.3, "mean_longitudinal_polar_phonon_meV": 36}, "structure": {"cell": {"a": 5.606, "c": 10.926}, "sites": [["Zn", "4a", 0, 0, 0], ["Si", "4b", 0, 0, 0.5], ["As", "8d", 0.2628, 0.25, 0.125]], "relaxed_in": "r²SCAN", "starting_structure": "a calculated one from the Materials Project"}, "ground_state": {"method": "r²SCAN", "program": "dft", "energy_above_hull_meV_per_atom": 0, "magnetic_order": "none"}, "notes_on_the_results": {"notes": ["ε∞ is 11.02 and ε₀ is 12.6, and 1/ε∞ − 1/ε₀, as a mean over directions, is 0.0117. The longitudinal polar modes that screen most lie between 26 and 51 meV.", "Electrons, at Γ: the conductivity mass is 0.36, and α uses ⟨√m⟩² = 0.40. Summed over the polar modes, α is 0.14, and with a mean phonon of 37 meV the length √(ħ/2mω) is 16.1 Å. The polaron is bound by 5.3 meV, and its mass is 0.37. With the band's anisotropy, the coupling adds to the polaron's mass, to first order, as α = 0.17 would in a round band. By direction and band, the masses run from about 0.25 to 1.4 or more, so one mass stands for them only roughly. None of these numbers for the electrons counts as a value, since in r²SCAN another valley at a point near k = (0.15, 0, 1), or a flat stretch of the band, lies within 0.05 eV of their edge, and the model leaves that out.", "Holes, at Γ: the conductivity mass is 0.29, and α uses ⟨√m⟩² = 0.27. Summed over the polar modes, α is 0.12, and with a mean phonon of 36 meV the length √(ħ/2mω) is 19.8 Å. The polaron is bound by 4.4 meV, and its mass is 0.30. By direction and band, the masses run from about 0.094 to 0.37 or more, so one mass stands for them only roughly.", "Each band within 0.12 eV of an edge is calculated out to 0.4 Å⁻¹ from it, and interpolated smoothly between the calculated directions. The conductivity mass is from the carriers' mean squared speed in those bands, by Boltzmann's weights. Their kT is set to two fifths of the phonons' energy, so that a parabolic band's current would be carried at that energy.", "For the coupling and the range of masses, a band is taken as a parabola in each direction, which understates α and the polaron's mass where it flattens further out. Where it doesn't reach the phonons' energy, the parabola is fitted where it comes nearest to that, and is rough. In the coupling, a split-off band counts by its Boltzmann factor at 300 K, or is left out if it's over 0.04 eV away and flat in some direction. A polaron's mass is the conductivity mass times the factor that Feynman's whole solution gives for the ellipsoid that best fits its band.", "With so narrow a calculated gap, ε∞ and a light band's mass can be far off, and the polarons' values with them."]}, "run_times": {"this_property": ["r²SCAN DFPT Γ-point phonons, permittivity and Born charges with their ground state (8 atoms, 147 k-points, 1,560-point k-mesh for the field's response in a reduced basis): 15 min on 16 vCPUs (Intel Xeon).", "r²SCAN single point with band energies, 3 runs (8 atoms, 75 k-points): from 9 s (bands at 8 k-points) to 28 s (bands at 49 k-points) on 4 vCPUs, summing to 47 s.", "Together these used 4.0 vCPU-hours."]}}